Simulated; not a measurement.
{"material": "amorphous Ti₀.₆Y₀.₄O₁.₈ on monolayer WS₂", "family": "amorphous insulators on monolayer channels", "design": {"channel": "WS2", "host": "Ti", "guest": "Y", "share": 0.4, "nitrogen": 0}, "what": "one periodic stack of amorphous Ti₀.₆Y₀.₄O₁.₈ and monolayer WS₂, with two interfaces", "formula": "Ti24W12Y16H8O76S24", "method": "A stack is periodic, with one perfect trigonal prismatic sheet of 12 formula units between the two faces of a film of the insulator. The film was melted and quenched alone by the learned potential PET-MAD, with every mass set to 25 u, and four hydrogens on each face, which extra anions balance (two H₂O in an oxide). Restraints kept it within 21 Å, the anions apart, and each hydrogen on an anion near its face. That potential, with D3's dispersion, laid the sheet on the film and set the stack's height. Then r²SCAN+rVV10 relaxed its atoms for up to about eight steps at Γ, and r²SCAN at one other k-point lined up the sheet and the film's middle by the potentials at their atoms. The insulator's edges are medians over 6 cells of the glass alone, which PET-MAD quenched and r²SCAN relaxed. They are from PBE0 with 1/ε∞ of exact exchange, in one snapshot of PET-MAD's zero-point and 300 K vibrations. The sheet is cut from the 2H crystal, as r²SCAN+rVV10 relaxes that. Its edges are the free sheet's in HSE06, each moved as spin–orbit coupling moves r²SCAN's. The code is our DFT code, but for the crystal, the spin–orbit shifts and the glass's ε∞, which are VASP's.", "check_against_measurements": {"summary": "This method failed its check, against 20 barriers for holes by photoemission on MoS₂ and WS₂ of one or more layers. A change of insulator was 1.31 eV off (root mean square), where 0.5 was allowed and predicting no change gives 1.28. The values were 1.0 eV off, and the worst, one each of TiO₂ and ZnO, 2.5 eV. Three changes of channel on silica were 0.95 eV off, against 0.57. Six conduction edges by internal photoemission were from 0.4 eV too low to 1.4 eV too high. These figures are from before hydrogen was tethered to the anions in the melt. The channel's gap, which the barrier for electrons subtracts, is unchecked, as are the density, the permittivity and the bonds.", "properties": {}}, "caveats": ["The barriers rest on the dipoles of the film's faces, which the potential and the assumed amount of hydrogen set, and the standard errors leave that out. The potential feels no long-range field, and nothing keeps a film unpolarised. So a stack's barriers are for the film's middle, between faces whose own can differ by 2 eV. An insulator that is grown on a sheet may meet it quite differently, and its screening of the sheet's gap isn't included.", "A stack has a gap if r²SCAN gives it over 0.3 eV at its one k-point. The others are averaged in, and the mean is unsound if they are the majority.", "By our own rule, a cell is partly crystallised if its cations' strongest Bragg peak is over half a perfect crystal's. Glassy ones have 0.15 to 0.4 of it, and some lie between.", "The hybrid's gaps of these glasses can miss those of real films by about 2 eV either way. Silica's is 9.9 eV against a measured 8.9 (Afanas'ev and Stesmans, 2000).", "The quick quench leaves defects in some films, such as molecules of water, or silicon with under four anions."], "this_stack": {"electron_barrier_ev": 1.056, "hole_barrier_ev": 1.941, "r2scan_gap_at_one_k_point_ev": 2.296}, "mean_of_all_stacks": {"electron_barrier_ev": 1.082, "hole_barrier_ev": 1.915, "percent_with_a_gap": 100.0}, "partly_crystallised": false, "strongest_bragg_peak_of_the_cations": 0.319, "closest_pair_across_without_hydrogen": {"atoms": "S–O", "angstrom": 2.93}, "hydrogens_on_no_anion": 0, "oxygens_with_two_or_more_hydrogens": 0, "quench_ps": 14.1, "structure_from_learned_potential": {"lattice_angstrom": [[10.97, 0.0, 0.0], [-5.485, 9.5, 0.0], [0.0, 0.0, 25.244]], "sites_fractional": [["W", 0.1626, 0.6685, 0.0681], ["S", 0.8296, 0.3367, 0.0066], ["S", 0.83, 0.3359, 0.1304], ["W", 0.3293, 0.0021, 0.0682], ["S", 0.995, 0.6678, 0.0063], ["S", 0.9972, 0.6698, 0.1301], ["W", 0.1625, 0.1687, 0.0683], ["S", 0.8288, 0.8344, 0.006], ["S", 0.8296, 0.8358, 0.1297], ["W", 0.3287, 0.5015, 0.0679], ["S", 0.9964, 0.1689, 0.006], ["S", 0.995, 0.1679, 0.13], ["W", 0.4948, 0.8343, 0.0673], ["S", 0.1623, 0.5019, 0.0061], ["S", 0.1629, 0.5026, 0.1299], ["W", 0.4953, 0.3349, 0.0693], ["S", 0.1628, 0.0024, 0.0062], ["S", 0.1621, 0.0017, 0.1296], ["W", 0.6624, 0.6687, 0.0684], ["S", 0.3301, 0.335, 0.0067], ["S", 0.3283, 0.3356, 0.1308], ["W", 0.8307, 0.0021, 0.0675], ["S", 0.4965, 0.668, 0.0058], ["S", 0.4947, 0.6685, 0.1293], ["W", 0.6625, 0.171, 0.0681], ["S", 0.3286, 0.8352, 0.0059], ["S", 0.3297, 0.8351, 0.1297], ["W", 0.8298, 0.5022, 0.069], ["S", 0.4957, 0.1698, 0.0067], ["S", 0.4951, 0.1682, 0.1311], ["W", 0.9959, 0.8352, 0.0679], ["S", 0.6623, 0.5008, 0.0078], ["S", 0.6634, 0.5035, 0.131], ["W", 0.9961, 0.3352, 0.0682], ["S", 0.6629, 0.0028, 0.0061], ["S", 0.6629, 0.0034, 0.1275], ["O", 0.1022, 0.3865, 0.6571], ["O", 0.8577, 0.0802, 0.5642], ["O", 0.4327, 0.7284, 0.6398], ["O", 0.5905, 0.6015, 0.6215], ["O", 0.1637, 0.0046, 0.2512], ["Ti", 0.9624, 0.3815, 0.3762], ["Y", 0.0721, 0.7679, 0.3971], ["O", 0.618, 0.1341, 0.3755], ["O", 0.8307, 0.2637, 0.6258], ["O", 0.3649, 0.0975, 0.3572], ["O", 0.2625, 0.2723, 0.4259], ["O", 0.4877, 0.8337, 0.7403], ["O", 0.7541, 0.0846, 0.2913], ["Ti", 0.8796, 0.9364, 0.671], ["O", 0.1173, 0.6675, 0.5617], ["Y", 0.8509, 0.9915, 0.3485], ["O", 0.231, 0.6836, 0.717], ["Ti", 0.7654, 0.5107, 0.2987], ["Y", 0.3004, 0.8553, 0.5245], ["Ti", 0.9582, 0.9827, 0.5461], ["O", 0.9891, 0.584, 0.6717], ["O", 0.6406, 0.8446, 0.2257], ["O", 0.7833, 0.0528, 0.43], ["O", 0.6152, 0.8402, 0.3376], ["O", 0.5205, 0.6953, 0.8397], ["Y", 0.6462, 0.5882, 0.8195], ["O", 0.7268, 0.3765, 0.7051], ["O", 0.0562, 0.9033, 0.6898], ["Y", 0.229, 0.3694, 0.5045], ["O", 0.9969, 0.1316, 0.6675], ["O", 0.0816, 0.5706, 0.3683], ["Ti", 0.6709, 0.5469, 0.5655], ["O", 0.1787, 0.666, 0.4665], ["Ti", 0.4956, 0.6766, 0.5784], ["O", 0.2194, 0.4195, 0.7642], ["O", 0.5939, 0.3572, 0.5867], ["Ti", 0.9858, 0.2463, 0.5993], ["O", 0.8292, 0.5862, 0.3645], ["Ti", 0.6948, 0.1463, 0.4449], ["O", 0.4472, 0.3801, 0.8295], ["O", 0.6118, 0.6563, 0.5245], ["Ti", 0.3822, 0.8814, 0.6941], ["O", 0.3822, 0.7509, 0.2705], ["O", 0.8711, 0.898, 0.2713], ["O", 0.3276, 0.3022, 0.3283], ["O", 0.8537, 0.3433, 0.4341], ["O", 0.6698, 0.454, 0.493], ["O", 0.5574, 0.4418, 0.3923], ["O", 0.9302, 0.3053, 0.7401], ["Ti", 0.2117, 0.6669, 0.3028], ["O", 0.5235, 0.8464, 0.5448], ["O", 0.8707, 0.9044, 0.4897], ["Y", 0.3333, 0.6491, 0.7864], ["O", 0.8915, 0.6422, 0.2582], ["Y", 0.0332, 0.7719, 0.6141], ["O", 0.63, 0.578, 0.2861], ["Y", 0.639, 0.8304, 0.4695], ["O", 0.5174, 0.9631, 0.4558], ["Ti", 0.2606, 0.6192, 0.4157], ["O", 0.2898, 0.1461, 0.6401], ["O", 0.7522, 0.6353, 0.8915], ["O", 0.7057, 0.719, 0.4115], ["Y", 0.6506, 0.0419, 0.596], ["Ti", 0.2216, 0.0739, 0.7089], ["Y", 0.0701, 0.7334, 0.7457], ["O", 0.1583, 0.1699, 0.7501], ["O", 0.7981, 0.8182, 0.725], ["O", 0.9159, 0.6555, 0.4589], ["Ti", 0.076, 0.286, 0.7206], ["Ti", 0.0223, 0.8589, 0.2829], ["Ti", 0.6755, 0.1911, 0.3076], ["O", 0.3246, 0.7997, 0.3754], ["O", 0.0142, 0.242, 0.3502], ["O", 0.8503, 0.598, 0.5716], ["Ti", 0.5605, 0.8988, 0.2786], ["O", 0.0094, 0.9081, 0.3521], ["Ti", 0.5493, 0.2624, 0.518], ["Y", 0.5204, 0.6124, 0.3541], ["O", 0.1006, 0.5461, 0.2525], ["Y", 0.5848, 0.7275, 0.697], ["Y", 0.2037, 0.6059, 0.6294], ["O", 0.6155, 0.3185, 0.2788], ["O", 0.2549, 0.934, 0.4466], ["O", 0.8739, 0.6381, 0.7945], ["O", 0.3226, 0.545, 0.5608], ["O", 0.8921, 0.8619, 0.604], ["O", 0.7155, 0.9262, 0.6495], ["O", 0.4296, 0.6451, 0.4357], ["O", 0.6848, 0.2004, 0.5169], ["Ti", 0.3609, 0.3557, 0.7701], ["O", 0.1733, 0.6972, 0.8197], ["O", 0.5058, 0.0411, 0.2742], ["Ti", 0.4039, 0.9807, 0.4045], ["O", 0.0412, 0.3761, 0.547], ["Ti", 0.4109, 0.2614, 0.3977], ["O", 0.3754, 0.2846, 0.525], ["O", 0.4931, 0.1965, 0.4469], ["Y", 0.3759, 0.1522, 0.2745], ["O", 0.5264, 0.0506, 0.6631], ["O", 0.4183, 0.0836, 0.5542], ["Ti", 0.8818, 0.3893, 0.685], ["Ti", 0.7393, 0.5789, 0.4292], ["Ti", 0.2028, 0.3378, 0.3656], ["O", 0.4083, 0.2427, 0.7299], ["O", 0.2851, 0.9533, 0.7354], ["O", 0.2859, 0.5284, 0.3435], ["O", 0.2653, 0.8405, 0.6324], ["O", 0.8454, 0.3696, 0.3214], ["O", 0.1313, 0.948, 0.5491], ["Y", 0.9487, 0.5121, 0.5121], ["Ti", 0.2716, 0.1284, 0.5678], ["O", 0.489, 0.5412, 0.7482], ["O", 0.1384, 0.7823, 0.3066], ["Y", 0.5347, 0.2512, 0.6641], ["O", 0.1199, 0.1805, 0.5579], ["O", 0.1414, 0.4162, 0.4278], ["H", 0.6665, 0.6502, 0.2592], ["H", 0.7998, 0.884, 0.2448], ["H", 0.0157, 0.5485, 0.2438], ["H", 0.654, 0.8949, 0.1927], ["H", 0.1454, 0.6991, 0.8555], ["H", 0.5555, 0.7561, 0.87], ["H", 0.8939, 0.6266, 0.8309], ["H", 0.7353, 0.6148, 0.9285]]}, "structure_after_r2scan": {"lattice_angstrom": [[10.97, 0.0, 0.0], [-5.485, 9.5, 0.0], [0.0, 0.0, 25.244]], "sites_fractional": [["W", 0.1481, 0.7021, 0.0646], ["S", 0.8148, 0.37, 0.0024], ["S", 0.8154, 0.3695, 0.1272], ["W", 0.3149, 0.0356, 0.0647], ["S", 0.9813, 0.7014, 0.0022], ["S", 0.9824, 0.703, 0.1269], ["W", 0.1479, 0.2022, 0.0644], ["S", 0.8147, 0.8683, 0.002], ["S", 0.8166, 0.8692, 0.1261], ["W", 0.3145, 0.5351, 0.0644], ["S", 0.9817, 0.2025, 0.0021], ["S", 0.9813, 0.2019, 0.1267], ["W", 0.481, 0.8683, 0.0644], ["S", 0.1478, 0.5354, 0.0023], ["S", 0.148, 0.535, 0.1265], ["W", 0.4807, 0.3687, 0.0653], ["S", 0.1489, 0.0359, 0.0021], ["S", 0.1477, 0.0355, 0.1263], ["W", 0.648, 0.7023, 0.0648], ["S", 0.3153, 0.3687, 0.0025], ["S", 0.3136, 0.3686, 0.1271], ["W", 0.8156, 0.0358, 0.0641], ["S", 0.4815, 0.7019, 0.0022], ["S", 0.4802, 0.7008, 0.1265], ["W", 0.6483, 0.2045, 0.0646], ["S", 0.3146, 0.8689, 0.0025], ["S", 0.3149, 0.8686, 0.1269], ["W", 0.8153, 0.536, 0.0651], ["S", 0.4811, 0.2032, 0.0027], ["S", 0.4807, 0.2021, 0.1275], ["W", 0.9821, 0.8687, 0.0641], ["S", 0.6473, 0.5344, 0.0035], ["S", 0.6483, 0.5363, 0.1274], ["W", 0.9811, 0.3686, 0.0645], ["S", 0.6481, 0.0366, 0.0025], ["S", 0.6485, 0.0379, 0.1253], ["O", 0.1199, 0.3712, 0.6564], ["O", 0.8592, 0.0676, 0.5687], ["O", 0.4345, 0.7176, 0.6398], ["O", 0.5927, 0.5926, 0.6214], ["O", 0.1637, 0.9934, 0.2518], ["Ti", 0.9662, 0.3703, 0.378], ["Y", 0.0746, 0.7578, 0.3981], ["O", 0.6204, 0.1264, 0.3777], ["O", 0.8362, 0.2531, 0.6304], ["O", 0.3652, 0.0847, 0.3599], ["O", 0.2654, 0.2627, 0.4277], ["O", 0.485, 0.8204, 0.7404], ["O", 0.7553, 0.0734, 0.2942], ["Ti", 0.8801, 0.92, 0.6775], ["O", 0.1168, 0.6552, 0.5633], ["Y", 0.8501, 0.9745, 0.3479], ["O", 0.232, 0.6662, 0.7176], ["Ti", 0.7694, 0.4977, 0.3011], ["Y", 0.3003, 0.8432, 0.5269], ["Ti", 0.9596, 0.9717, 0.5505], ["O", 0.9899, 0.5682, 0.672], ["O", 0.6439, 0.8633, 0.2183], ["O", 0.7849, 0.0397, 0.4299], ["O", 0.6186, 0.825, 0.3353], ["O", 0.5415, 0.6944, 0.8226], ["Y", 0.6714, 0.5891, 0.8078], ["O", 0.7291, 0.3615, 0.7111], ["O", 0.0567, 0.8891, 0.6935], ["Y", 0.2282, 0.3553, 0.5062], ["O", 0.9938, 0.1156, 0.6742], ["O", 0.0837, 0.5603, 0.3696], ["Ti", 0.6714, 0.5349, 0.566], ["O", 0.1791, 0.6523, 0.4683], ["Ti", 0.4969, 0.6642, 0.5782], ["O", 0.2433, 0.416, 0.7625], ["O", 0.5962, 0.3459, 0.5884], ["Ti", 0.9913, 0.2368, 0.6016], ["O", 0.8333, 0.5744, 0.367], ["Ti", 0.6981, 0.1344, 0.4464], ["O", 0.4673, 0.3864, 0.8286], ["O", 0.6105, 0.6412, 0.524], ["Ti", 0.3846, 0.8703, 0.6947], ["O", 0.3856, 0.7382, 0.2722], ["O", 0.8627, 0.8703, 0.2702], ["O", 0.3313, 0.2913, 0.3303], ["O", 0.8573, 0.3326, 0.4358], ["O", 0.6741, 0.4412, 0.4946], ["O", 0.5606, 0.432, 0.3943], ["O", 0.9519, 0.308, 0.7426], ["Ti", 0.2147, 0.6549, 0.3037], ["O", 0.5291, 0.8365, 0.5461], ["O", 0.8711, 0.8941, 0.4939], ["Y", 0.3303, 0.6402, 0.789], ["O", 0.8995, 0.6286, 0.2608], ["Y", 0.0341, 0.7601, 0.6163], ["O", 0.6442, 0.5761, 0.289], ["Y", 0.6419, 0.8198, 0.4704], ["O", 0.5209, 0.9519, 0.457], ["Ti", 0.2623, 0.6087, 0.4171], ["O", 0.2943, 0.1378, 0.6432], ["O", 0.7633, 0.6463, 0.8837], ["O", 0.7103, 0.711, 0.4116], ["Y", 0.6535, 0.027, 0.5996], ["Ti", 0.2265, 0.0607, 0.7119], ["Y", 0.076, 0.7203, 0.7466], ["O", 0.1677, 0.1603, 0.7525], ["O", 0.7925, 0.7909, 0.7301], ["O", 0.9188, 0.6475, 0.4606], ["Ti", 0.0911, 0.2786, 0.7218], ["Ti", 0.0254, 0.8444, 0.2831], ["Ti", 0.6772, 0.1809, 0.3097], ["O", 0.3257, 0.7881, 0.3775], ["O", 0.016, 0.2291, 0.3513], ["O", 0.8514, 0.5897, 0.573], ["Ti", 0.5628, 0.8908, 0.2778], ["O", 0.009, 0.8939, 0.3516], ["Ti", 0.5512, 0.2489, 0.52], ["Y", 0.5217, 0.5999, 0.3548], ["O", 0.0999, 0.5374, 0.2533], ["Y", 0.5803, 0.7106, 0.6985], ["Y", 0.2045, 0.5919, 0.6303], ["O", 0.6144, 0.3079, 0.2823], ["O", 0.2555, 0.9205, 0.4493], ["O", 0.8885, 0.6145, 0.7965], ["O", 0.3228, 0.534, 0.5606], ["O", 0.8941, 0.8525, 0.609], ["O", 0.7179, 0.9126, 0.655], ["O", 0.433, 0.6362, 0.4356], ["O", 0.6851, 0.1859, 0.5187], ["Ti", 0.3786, 0.3452, 0.7696], ["O", 0.1836, 0.7002, 0.8222], ["O", 0.5069, 0.0311, 0.2762], ["Ti", 0.4053, 0.9691, 0.4071], ["O", 0.0393, 0.3633, 0.5488], ["Ti", 0.4134, 0.2514, 0.3994], ["O", 0.3752, 0.2734, 0.5275], ["O", 0.4924, 0.1851, 0.4494], ["Y", 0.3755, 0.1399, 0.2777], ["O", 0.5267, 0.0407, 0.6645], ["O", 0.4184, 0.0719, 0.556], ["Ti", 0.8843, 0.3768, 0.6892], ["Ti", 0.7422, 0.5698, 0.4307], ["Ti", 0.2042, 0.3262, 0.3671], ["O", 0.4126, 0.2113, 0.7352], ["O", 0.2852, 0.9341, 0.7373], ["O", 0.286, 0.516, 0.3445], ["O", 0.2647, 0.8271, 0.6332], ["O", 0.8463, 0.3571, 0.3233], ["O", 0.132, 0.9379, 0.5525], ["Y", 0.9488, 0.5017, 0.5134], ["Ti", 0.274, 0.1182, 0.5709], ["O", 0.5129, 0.5057, 0.7363], ["O", 0.1444, 0.7737, 0.3078], ["Y", 0.5395, 0.2437, 0.6674], ["O", 0.1207, 0.1707, 0.5623], ["O", 0.1426, 0.4041, 0.4285], ["H", 0.7032, 0.6668, 0.2718], ["H", 0.8111, 0.8777, 0.2401], ["H", 0.0184, 0.55, 0.2475], ["H", 0.6764, 0.9429, 0.194], ["H", 0.1651, 0.7199, 0.8577], ["H", 0.5932, 0.7797, 0.8438], ["H", 0.9045, 0.6108, 0.8342], ["H", 0.7137, 0.6315, 0.9167]]}, "definitions": "The barrier for holes is the channel's valence edge less the insulator's, and that for electrons is the insulator's conduction edge less the channel's. By our own rule, the glass's valence edge passes over one filled level for every 20 anions, which in oxides usually puts it 0.2 to 0.7 eV under the highest, and with nitrogen can put it further. Its conduction edge passes over up to as many empty levels that are spread over fewer than ten atoms.", "run_times": ["r²SCAN and HSE06 on the channel in our DFT code, 2 runs (3 to 12 atoms): 22 to 28 s each on 16 vCPUs (AMD EPYC, Intel Xeon).", "melt, quench and vibrations of the glass with PET-MAD, 6 runs (98 atoms): 1,936 to 2,183 s each on 4 vCPUs (AMD EPYC).", "r²SCAN relaxation of the glass in our DFT code, 6 runs (98 atoms): 217 to 572 s each on 16 vCPUs (AMD EPYC, Intel Xeon).", "levels of the glass in our DFT code, once with HSE06 and twice with dielectric-dependent PBE0, 6 runs (98 atoms): 278 to 451 s each on 16 vCPUs (AMD EPYC).", "melt and quench of the film with PET-MAD, 16 runs (124 atoms): 1,839 to 3,782 s each on 4 vCPUs (AMD EPYC).", "relaxation of the sheet on the film with PET-MAD and D3, 16 runs (160 atoms): 332 to 733 s each on 4 vCPUs (AMD EPYC, Intel Xeon).", "r²SCAN+rVV10 relaxation of the stack in our DFT code, 16 runs (160 atoms): 65 to 120 s each on 16 vCPUs (AMD EPYC, Intel Xeon)."]}